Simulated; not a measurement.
{"step": "Rh(CH2CHCH2)(CO)2* → Rh(CO)2* + CH2CHCH2*", "covered_by": "CH3*, 12 in the cell, or 7.6 a nm²", "face": "MnP-type RhSi(011)", "about": "Part of a network of reactions for the thermal atomic layer deposition of RhSi on itself. The slab was cut from the crystal at rev-vdW-DF2's lattice (a = 5.570, b = 3.107, c = 6.393 Å), and is 7.0 Å thick, with its lowest 50% of atoms held and Si outermost. In rev-vdW-DF2 it had the lowest surface energy of 38 endings of 9 low-index faces that aren't polar, each in its smallest cell, at chemical potentials midway between those of the film's equilibria with its two neighbouring solids. In rev-vdW-DF2's tests of this slab with Cl, CO and an adatom, a finer k-mesh than the energies' moved an energy of adsorption by up to 0.02 eV (1.2%), and more held layers by 0.05 eV (3.8%), where the percentages are of those energies' mean size. The film is taken to be this form of the crystal, though it may grow in another, or be amorphous.", "method": "Plane-wave PAW DFT in our DFT code. rev-vdW-DF2 made the structures and vibrations, from starts that learned potentials proposed, and r²SCAN+rVV10, optB88-vdW and RPBE are single points on those structures. optB88-vdW is close kin to rev-vdW-DF2, so their agreement shows little. RPBE has no dispersion, so it binds large fragments too weakly, to the slab and to each other. A star marks what is adsorbed. Energies are electronic, with no zero-point energy unless they say so. PET-MAD ran with D3 dispersion. The slab is Rh48Si48, with its lowest 48 atoms held, in a cell of 1.58 nm² by 25 Å, with a dipole correction. Its k-mesh is 2×2 shifted for structures and 2×2 shifted for energies, which are extrapolated from a Gaussian smearing of 0.2 eV. Each energy had a search for lower electronic states. rev-vdW-DF2's also tested for a magnet, and the other methods have spin only where it found one. In a bond or a structure the slab's atoms are marked (s) and the layer's (l), and z is from the slab's highest atom under the layer alone. Atoms count as bonded within 1.22 times the sum of their covalent radii plus 0.1 Å, and hollows of different stacking aren't told apart. Wavenumbers are with the slab held still, so by the reduced mass the stretch of a bond to one of its atoms is too low, by up to about half where that atom is much the lighter. The layer is held still too, so the stretch of a heavy atom's bond to one of its light atoms can be several times too low. The layer's copies are spectators, and whatever the equation names is added to them. Every structure has that same count, which stay whole on the slab but are arranged anew, and its energy is taken against the layer alone, as its own search arranged it, which needn't be the lowest way. What is added can squeeze the spectators into the rest of a small cell, which can cost more than on a wide face at this coverage. Only a metal atom that is added, bare or in a complex, may bond to spectators, and not if one of its ligands is their like. Any other bond to one counts as another species, and so as another step. Whether such a layer would form, or last at a process's temperature, isn't tested here. Each reactant and product is at its lowest found, in a cell of its own with the whole layer. But Rh(CH2CHCH2)(CO)2* was sought by landing the free molecule, so a lower form may lie behind a barrier. A path may pass through such a form, and the values still count from the given one.", "the_layer_alone_in_rev-vdW-DF2": {"copies_by_their_bonds": {"C to 1 Si": 8, "C to 1 Rh": 4}}, "search": "The learned potential PET-MAD began 32 scans, tried tops in 64 further arrangements of the spectators, and refined the lowest. Another search began from a low pose of Rh(CH2CHCH2)(CO)2* that DFT had relaxed. DFT tried only the lowest few paths, and a lower one may exist. Moves between sites, of the spectators too, are taken to be faster than the step.", "known_errors": ["Against 15 barriers of small molecules on Ru, Rh, Ir and NiAl, derived from measurements (three are those of functionals that match molecular beams, one of them RPBE), the mean absolute error was 0.41 eV (46% of the mean size) in rev-vdW-DF2, 0.50 (55%) in r²SCAN+rVV10, 0.35 (39%) in optB88-vdW and 0.16 (18%) in RPBE. On average rev-vdW-DF2 put the 7 from the gas 0.56 eV (77%) too low, the 5 splittings on the surface 0.29 eV (31%) too low and the 3 recombinations 0.28 eV (22%) too high. In rev-vdW-DF2, 29 differences between them of over 0.2 eV (0.87 on average) were 58% off, and 86% had the right sign. So rev-vdW-DF2 missed our pass mark (0.2 eV and 25%, with differences under 50% off and 85% right in sign). RPBE met it. Trends between faces are barely tested. No measured case had a halogen, a precursor or a large ligand, or was on Mo or a silicide.", "In all 26 whole reactions that were checked against tabulated enthalpies (of metal halides, carbonyls and RuO₄), all four methods put the way from the gaseous precursor to the film too far uphill, by a mean 1.6 to 1.9 eV a molecule (47% to 57% of the mean size). Their spread doesn't show this error, and how it's shared among the steps is unknown.", "That check is of clean faces. Among spectators only two values were checked, water's binding among O on Ru and CO's barrier to burning among O on Rh (with 0.44 of a layer, against the measured 0.5), and the mean absolute error was 0.18 eV (20% of the mean size) in rev-vdW-DF2, 0.33 (37%) in r²SCAN+rVV10, 0.18 (21%) in optB88-vdW and 0.27 (30%) in RPBE. These are too few for a pass.", "A lower arrangement may exist. A fragment that is no step's reactant has seldom had such a start.", "Of 161 random states and tops on covered faces, a search twice as long from another seed found one lower by over 0.1 eV for 29 (18%), by 1.12 eV at most, and only a higher one for 25. It found one for 1 of the 2 that had none.", "In 14 random cases with no spin in the narrower cells, VASP's r²SCAN+rVV10 gave the saddles' heights over their two ends within 0.008 eV of this program's on average (1.0% of their mean size), and 0.04 eV at worst."], "outcome": "The top is a saddle that was converged on DFT's forces, with a negative curvature along its mode. DFT relaxations from its two sides gave the structures before and after it. Those could stop at 0.05 eV/Å, so either may be a shelf and no true minimum.", "top_above_the_reactants_eV": {"covered": {"rev-vdW-DF2": 0.45, "r²SCAN+rVV10": 0.47, "optB88-vdW": 0.38, "RPBE": 0.15, "range": "0.32 eV, 88% of their mean size (0.09 eV without RPBE)"}, "clean": {"rev-vdW-DF2": 0.15, "r²SCAN+rVV10": 0.16, "optB88-vdW": 0.06, "RPBE": -0.15}}, "top_above_the_free_molecule_eV": {"covered": {"rev-vdW-DF2": -0.45, "r²SCAN+rVV10": -0.75, "optB88-vdW": -0.29, "RPBE": 2.63, "range": "3.38 eV, 328% of their mean size (0.46 eV without RPBE)", "signs": "differ, but only by RPBE's"}, "clean": {"rev-vdW-DF2": -2.68, "r²SCAN+rVV10": -2.99, "optB88-vdW": -2.68, "RPBE": -1.18}}, "rise_of_the_top_from_the_clean_face_eV": {"rev-vdW-DF2": 2.22, "r²SCAN+rVV10": 2.24, "optB88-vdW": 2.39, "RPBE": 3.81, "range": "1.59 eV, 60% of their mean size (0.17 eV without RPBE)", "signs": "agree"}, "entrance": {"about": "A rough estimate of what it costs to get through the layer. PET-MAD pressed the molecule through the layer onto the slab and lifted it off in several ways, and DFT relaxed only the highest point of the lowest one or two, with the height of its centre held and springs that keep its bonds from stretching far, which can raise it. A point whose layer then moved by over 0.8 Å is passed over, so the easiest way in may be lower. It lay 2.0 Å from the slab. That is no saddle, it includes any rearranging of the layer, and the factor has no entropy. In rev-vdW-DF2 it takes 0.8 eV/Å to hold it there, so it's on a steep slope, and the top lies elsewhere. The layer moved by up to 0.7 Å in that relaxation, so a point further in may lie higher.", "above_the_free_molecule_eV": {"rev-vdW-DF2": 0.53, "r²SCAN+rVV10": 0.38, "optB88-vdW": 0.38, "RPBE": 2.71, "range": "2.33 eV, 233% of their mean size (0.15 eV without RPBE)", "signs": "agree"}, "°C": [200, 300, 400], "log10_Boltzmann_factor": {"rev-vdW-DF2": [-5.6, -4.7, -4.0], "r²SCAN+rVV10": [-4.1, -3.4, -2.9], "optB88-vdW": [-4.0, -3.3, -2.8], "RPBE": [-28.9, -23.9, -20.3], "range": [24.9, 20.6, 17.5], "range_without_RPBE": [1.6, 1.4, 1.2]}}, "rates": {"about": "By transition-state theory, at kT/h over the highest in free energy of the top and the two sides, with no tunnelling, diffusion or count of equivalent paths. Where two fragments meet, a constant is per site, and is to be multiplied by both coverages. The adsorbate's atoms vibrate harmonically on a rigid slab, with imaginary modes and those under 50 cm⁻¹ raised to that, which understates the entropy of what is loosely bound. They leave out the layer's own vibrations and the entropy of its arrangements. The products apart have no energy here, so no rise to them is counted.", "°C": [200, 300, 400], "forward": {"rev-vdW-DF2_zero_point_change_to_the_top_eV": -0.06, "rev-vdW-DF2_prefactor_over_the_top_at_300_°C_per_s": "3.5e+13", "log10_rate_constant_per_s": {"rev-vdW-DF2": [9.2, 10.1, 10.6], "r²SCAN+rVV10": [9.0, 9.9, 10.5], "optB88-vdW": [10.0, 10.7, 11.2], "RPBE": [12.4, 12.7, 12.9], "range": [3.4, 2.8, 2.4], "range_without_RPBE": [1.0, 0.8, 0.7]}}, "from_the_gas": {"about": "Of an ideal gas that is trapped at every collision, and then either leaves or takes this step, on 15 sites a nm². It assumes a free way to where the path begins, which may be a ready hole in the layer, so the real chance may be orders of magnitude lower, as by the entrance's factor.", "collisions_per_site_and_s_at_10_Pa": [5700.0, 5200.0, 4800.0], "log10_chance_per_collision_if_the_way_in_is_free": {"rev-vdW-DF2": [-3.1, -3.8, -4.3], "r²SCAN+rVV10": [-0.3, -1.2, -2.1], "optB88-vdW": [-4.9, -5.3, -5.5], "RPBE": [-35.9, -30.9, -27.3], "range": [35.6, 29.7, 25.2], "range_without_RPBE": [4.6, 4.1, 3.4]}}}, "in_rev-vdW-DF2": {"apart": {"Rh(CH2CHCH2)(CO)2*": "Rh to 4 Rh and 2 Si; C to 1 Si; C to 1 Rh (×2)"}, "along_the_path": {"before": {"eV_against_the_top_on_the_structures_mesh": -0.35, "parting_Rh1–C5_Å": 2.29, "bonded": "Rh to 4 Rh and 2 Si; C to 1 Si; C to 1 Rh; C to 2 Rh"}, "top": {"eV_against_the_top_on_the_structures_mesh": 0.0, "parting_Rh1–C5_Å": 2.92, "bonded": "Rh to 4 Rh and 2 Si; C to 1 Si; C to 1 Rh (×2)"}, "after": {"eV_against_the_top_on_the_structures_mesh": -0.04, "parting_Rh1–C5_Å": 3.18, "bonded": "Rh to 4 Rh and 2 Si; C to 1 Si; C to 1 Rh (×2)"}}, "at_the_top": {"bonds_to_the_slab_Å": {"Rh1–Si(s)": [2.33, 2.35], "Rh1–Rh(s)": [2.69, 2.75, 2.8, 2.85], "C2–Si(s)": [1.97], "C10–Rh(s)": [2.08], "C12–Rh(s)": [2.02]}, "own_bonds_Å": {"C2–C5": 1.49, "C5–C7": 1.34, "Rh1–C10": 2.0, "C10–O11": 1.18, "Rh1–C12": 1.99, "C12–O13": 1.19}, "bader_charge_e": -1.55, "bader_charges_e": {"Rh1": -0.26, "C2": -0.58, "C5": -0.06, "C7": -0.04, "C10": 0.77, "O11": -1.12, "C12": 0.74, "O13": -1.11}, "work_function_eV": {"the_layer_alone": 4.35, "with_it": 4.46}, "wavenumbers_cm-1": "44 92 113 125 133 161 169 190 200 225 242 280 349 355 370 389 395 447 480 535 643 686 904 917 982 1006 1094 1170 1302 1375 1409 1617 1745 1778 2968 3038 3053 3100 3137", "to_the_nearest_spectators_Å": ["H6–H(l) 1.87", "H3–H(l) 1.87", "H4–H(l) 1.96"], "structure_Å": "Rh1 0.00 0.00 0.56; C2 2.24 -1.55 2.21; H3 3.30 -1.37 2.40; H4 2.04 -2.60 2.45; C5 1.40 -0.64 3.05; H6 1.70 0.41 3.08; C7 0.35 -0.99 3.80; H8 -0.01 -2.02 3.85; H9 -0.21 -0.25 4.37; C10 0.10 1.90 1.17; O11 0.45 2.43 2.17; C12 -1.69 -0.95 1.02; O13 -1.93 -1.46 2.06; Si(s) -0.13 0.02 -1.76; Rh(s) -2.43 -0.38 -0.78; Rh(s) 1.94 1.18 -1.15; Rh(s) -0.76 2.26 -0.68; Rh(s) -0.41 -2.30 -0.88; Si(s) 1.90 -1.34 0.28; H(l) 2.77 1.53 2.02; H(l) 4.48 -1.29 0.95; H(l) 1.45 -4.45 2.21"}}, "notes": ["Where a top lies below the reactants or the products, the barrier is only the rise to the higher of those.", "In RPBE the reactant lies above the free molecule at this structure, so barriers and rates from that state mean little there."], "doubts": ["Some of these results are doubtful; see the notes after them."], "notes_on_the_results": {"doubts": ["On a rigid slab the saddle has no imaginary mode, so its lowest one is left out of the rates."]}, "run_times": ["a search for a fragment's layers with the learned potential PET-MAD (176 atoms): 6,219 s on 16 vCPUs (AMD EPYC).", "anneals by molecular dynamics, and relaxations with a learned potential, and not DFT (144 atoms): 70 s on one shared H100.", "relaxations with a learned potential, and not DFT (144 atoms): 1 s on one shared H100.", "rev-vdW-DF2 relaxation of a slab in our DFT code, 5 runs (144 atoms): 134 to 693 s each on 16 vCPUs (AMD EPYC, Intel Xeon).", "rev-vdW-DF2 single point on a slab in our DFT code, with a search for lower electronic states, 4 runs (144 to 157 atoms): 41 to 780 s each on 16 vCPUs (AMD EPYC, Intel Xeon).", "a search for a fragment's poses with the learned potential PET-MAD (109 atoms): 1,769 s on 16 vCPUs (AMD EPYC).", "a search for a step's saddles with the learned potential PET-MAD, 3 runs (109 to 157 atoms): 1,988 to 4,487 s each on 16 vCPUs (AMD EPYC, Intel Xeon).", "a search for a fragment's poses among spectators with the learned potential PET-MAD (157 atoms): 2,293 s on 16 vCPUs (Intel Xeon).", "rev-vdW-DF2 search for a saddle and its ends in our DFT code, with the learned potential PET-MAD choosing the steps, 2 runs (157 atoms): 4,450 to 6,146 s each on 16 vCPUs (Intel Xeon).", "r²SCAN+rVV10 single point on a slab in our DFT code, with a search for lower electronic states, 2 runs (144 to 157 atoms): 160 to 265 s each on 16 vCPUs (AMD EPYC, Intel Xeon).", "optB88-vdW single point on a slab in our DFT code, with a search for lower electronic states, 2 runs (144 to 157 atoms): 92 to 93 s each on 16 vCPUs (Intel Xeon).", "RPBE single point on a slab in our DFT code, with a search for lower electronic states, 2 runs (144 to 157 atoms): 32 to 96 s each on 16 vCPUs (AMD EPYC, Intel Xeon).", "rev-vdW-DF2 force constants of an adsorbate by finite differences in our DFT code, 3 runs (157 atoms): 798 to 1,397 s each on 16 vCPUs (Intel Xeon)."]}